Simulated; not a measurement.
{"material": "amorphous Ge₁₁Se₈₉", "nominal_atomic_percent": {"Ge": 11.0, "Se": 89.0}, "how_its_cells_were_made": "A learned potential (a NEP) cooled 6 melts of about 100 atoms (starting temperature 1200 K) at 0.7 K/ps, under 0.3 GPa, and another, PET-MAD, annealed them. VASP, in r²SCAN+rVV10 without spin, then relaxed each glass's atoms and volume at 0 K. The melts were cooled under a load, which was chosen to bring six trial glasses near their measured densities. So fast a quench leaves more disorder than a real glass has, and the composition may really crystallise or unmix.", "cell": "Number 1 of 6. One cell's values scatter about the glass's.", "atoms_in_the_cell": {"Ge": 11, "Se": 89}, "structure": {"method": "A learned potential's quench, last relaxed in r²SCAN+rVV10 by our DFT code.", "cubic_cell_side_angstrom": 14.62, "positions_angstrom": {"Ge": [[1.04, 2.81, 1.37], [5.3, 8.92, 0.22], [8.79, 1.08, 10.76], [11.22, 6.64, 7.33], [12.01, 10.95, 4.04], [12.26, 11.48, 0.61], [5.74, 1.3, 12.38], [5.4, 11.17, 4.57], [12.26, 8.25, 13.51], [9.55, 0.89, 2.58], [2.58, 3.72, 4.43]], "Se": [[7.36, 11.42, 9.78], [6.74, 9.57, 3.36], [8.91, 5.65, 3.28], [4.94, 8.44, 6.54], [6.98, 5.63, 7.42], [12.82, 12.66, 2.61], [0.74, 6.62, 14.07], [12.27, 6.2, 1.87], [4.31, 11.06, 14.53], [1.86, 12.63, 7.47], [2.62, 2.28, 6.35], [6.88, 3.37, 12.73], [4.32, 8.91, 8.72], [10.75, 9.37, 2.74], [10.71, 11.69, 5.94], [13.83, 6.94, 12.26], [8.15, 9.14, 9.51], [13.94, 14.15, 9.9], [0.4, 3.78, 3.46], [10.53, 14.24, 13.86], [3.26, 5.87, 5.25], [12.26, 14.45, 8.21], [2.23, 11.85, 3.52], [3.41, 1.71, 12.02], [10.16, 13.74, 10.91], [3.76, 13.37, 8.64], [10.18, 7.87, 5.52], [10.04, 10.8, 1.0], [14.11, 3.63, 14.36], [4.18, 7.43, 13.39], [4.91, 13.07, 3.16], [4.07, 2.64, 2.9], [5.36, 13.75, 6.98], [1.22, 7.02, 5.02], [2.83, 14.36, 0.52], [2.51, 7.43, 9.18], [2.11, 8.53, 13.9], [7.61, 8.84, 14.31], [8.97, 2.28, 12.84], [4.07, 4.0, 9.13], [14.16, 0.69, 4.98], [13.81, 4.23, 7.1], [6.64, 5.87, 3.87], [2.59, 14.29, 12.82], [6.43, 4.12, 9.1], [12.49, 12.98, 13.45], [4.89, 8.39, 2.5], [3.5, 9.99, 5.33], [13.28, 13.57, 6.31], [13.59, 1.38, 11.26], [8.58, 13.36, 2.83], [9.59, 0.36, 6.11], [6.24, 14.49, 14.25], [8.38, 1.98, 7.26], [5.32, 11.46, 12.46], [13.7, 9.65, 0.17], [6.72, 14.37, 3.94], [11.27, 1.08, 0.95], [1.87, 0.39, 5.17], [0.51, 2.97, 10.45], [13.42, 7.48, 7.69], [10.77, 7.04, 0.27], [0.72, 10.25, 2.88], [1.31, 7.86, 2.83], [6.31, 4.29, 5.53], [12.57, 9.74, 7.43], [6.6, 11.78, 6.54], [7.67, 2.33, 2.27], [3.35, 5.73, 10.54], [11.53, 4.4, 6.55], [10.89, 1.47, 4.49], [7.21, 12.68, 13.18], [9.12, 9.91, 6.11], [6.55, 0.47, 10.3], [13.96, 4.7, 9.43], [7.56, 7.08, 12.77], [9.64, 2.62, 9.14], [10.09, 6.56, 9.44], [0.81, 0.43, 1.46], [13.74, 10.79, 9.19], [3.24, 3.63, 0.95], [13.97, 10.0, 5.05], [8.77, 4.21, 1.41], [1.38, 10.56, 8.58], [9.24, 12.58, 9.04], [11.73, 8.12, 10.28], [10.73, 9.32, 12.04], [12.23, 3.97, 1.14], [6.6, 7.96, 10.8]]}}, "density": {"method": "The volume that VASP's r²SCAN+rVV10 gave after the learned potential's quench.", "known_error": "It was about 4% under the measured density in 32 chalcogenide glasses and films.", "g_per_cm3": 4.16}, "thermal_conductivity": {"method": "Calculated by the harmonic theory of Allen and Feldman, in r²SCAN+rVV10 without spin, by our plane-wave PAW DFT code. That relaxed the cell's atoms again at its volume, to 0.003 eV/Å, and found its force constants by perturbation theory, at 300 eV and Γ. They were interpolated to 4×4×4 wavevectors, with the long-ranged forces of the Born charges. A mode's diffusivity sums its couplings to the others by the heat flux, and we gave that sum's delta function a Gaussian's standard deviation of 0.36 meV, which is four spacings of the lower half of the modes. The modes have Bose–Einstein statistics, and the structure is frozen at every temperature. Anharmonicity, the long free paths of sound waves, any electrons' heat and a film's interfaces are left out.", "known_error": "It usually reads low, and it failed its check on changes. For about 35 chalcogenide glasses and films at room temperature, it gave a median of about 0.75 of the measured value, and 0.6 to 1.15 for eight in ten. Most bulk selenides read about 0.7, as did Ge₂Sb₂Te₅, the best-measured film, while one laboratory's films and two Te-rich glasses mostly read high. It followed the changes among bulk Ge–Ga–Se glasses, but among like tellurides it did worse than assuming none. Other temperatures are unchecked, and many such glasses soften or crystallise below 600 K.", "at_300_k_w_per_m_k": 0.126, "along_x_y_and_z_at_300_k_w_per_m_k": [0.119, 0.125, 0.133], "by_temperature_w_per_m_k": {"100 K": 0.115, "150 K": 0.121, "200 K": 0.124, "250 K": 0.125, "300 K": 0.126, "400 K": 0.127, "500 K": 0.127, "600 K": 0.127}}, "dielectric_response": {"method": "Perturbation theory in r²SCAN+rVV10 by our DFT code, on one shifted k-point, with the ions' part from the harmonic modes at Γ. One soft mode can dominate that part in a cell.", "known_error": "These weren't checked against measurements, and defect levels in a quenched cell's gap can inflate them. In 99 chalcogenide cells the electronic constant was a median 6% above that of a method in VASP, and the static one 9%.", "electronic_dielectric_constant": 6.98, "static_dielectric_constant": 8.66, "mean_born_charges_e": {"Ge": 2.35, "Se": -0.29}}, "run_times": ["r²SCAN+rVV10 relaxation, perturbation theory with a field and Allen–Feldman sums in our DFT code (100 atoms): 1,254 s on 16 vCPUs (AMD EPYC)."]}